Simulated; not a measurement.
{"formula": "BaYAu2Ge2", "space_group": "P-3m1", "property": "Mössbauer parameters", "of": {"nucleus": "197Au"}, "method": {"name": "r²SCAN", "program": "dft", "known_error": "Those of linear gold(I) were 11 to 38% too small, and those of square-planar gold(III) up to 1.9 mm/s off, most of all where the measured one is near zero."}, "notes": ["Spin–orbit coupling is left out, which can move the gradients at and beside Au. In our tests it moved some heavy elements' by next to nothing, and Bi's in Bi₂Se₃ by over half.", "The line was fitted to shifts from −1.47 to +2.45 mm/s, so one outside that range may be further off."], "values": {"sites": {"Au": {"isomer_shift_mm_per_s": null, "quadrupole_splitting_mm_per_s": 3.66, "Vzz_1e21_V_per_m2": 34.5, "asymmetry": 0, "Vzz_axis": "along c"}}}, "structure": {"cell": {"a": 4.507, "c": 8.295}, "sites": [["Ba", "1a", 0, 0, 0], ["Y", "1b", 0, 0, 0.5], ["Au", "2d", "1/3", "2/3", 0.3049], ["Ge", "2d", "1/3", "2/3", 0.7161]], "relaxed_in": "r²SCAN", "starting_structure": "a calculated one from the Alexandria database"}, "ground_state": {"method": "r²SCAN", "program": "dft", "energy_above_hull_meV_per_atom": 8, "magnetic_order": "none", "kind_of_order_is_decided_in_this_method": false}, "notes_on_the_results": {"notes": ["The parameters are for atoms at rest. Velocities are for the γ ray of 77.3 keV. The splitting has the sign of eQVzz, for the ground level's tabulated quadrupole moment Q of +547 mb (Stone, IAEA, INDC(NDS)-0833, 2021).", "At Au the isomer shift comes out as +4.05 mm/s.", "By Löwdin's projections in the DFT code, Au's d orbitals hold 9.58 electrons, and dxy + dx²−y² − (dxz + dyz)/2 − dz² is −0.08, with z along the axis of Vzz. These counts move charge from anions to cations, so they compare only between sites with like neighbours, and to about 0.03 electron. A positive imbalance makes Vzz more positive, but uneven p orbitals, which aren't counted, often outweigh it.", "The isomer shift is against a source in Pt, from the density at the nucleus by a straight line that is fitted to the measured shifts of 12 sites. It misses those by nearly a fifth of their range, so the shift isn't given as a value."]}, "run_times": {"this_property": ["r²SCAN single point with electric field gradients (6 atoms, 3,240 k-points): 91 s on 4 vCPUs (Intel Xeon).", "r²SCAN single point with electric field gradients on a coarser k-mesh as a check (6 atoms, 1,536 k-points): 43 s on 4 vCPUs (Intel Xeon).", "r²SCAN single point (6 atoms, 726 k-points): 13 s on 4 vCPUs (AMD EPYC).", "Together these used 9.8 vCPU-minutes."]}}